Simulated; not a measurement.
{"fragment": "CH2CH", "formula": "C2H3", "covered_by": "C*, 4 in the cell, or 4.0 a nm²", "face": "Rh(111)", "about": "Part of a network of reactions for the thermal atomic layer deposition of Rh on itself. The slab was cut from the crystal at rev-vdW-DF2's lattice (a = 3.811 Å), and is 6.6 Å thick, with its lowest 50% of atoms held. In rev-vdW-DF2's tests of this slab with Cl, CO and an adatom, a finer k-mesh than the energies' moved an energy of adsorption by up to 0.01 eV (0.6%), a wider cell (where the site was the same) by 0.04 eV (2.1%), and more held layers by 0.06 eV (3.0%), where the percentages are of those energies' mean size. The clean slab has no moment in rev-vdW-DF2, but r²SCAN+rVV10 has a magnetic state that is 3 meV an atom lower, which isn't used.", "method": "Plane-wave PAW DFT in our DFT code. rev-vdW-DF2 made the structures and vibrations, from starts that learned potentials proposed, and r²SCAN+rVV10, optB88-vdW and RPBE are single points on those structures. optB88-vdW is close kin to rev-vdW-DF2, so their agreement shows little. RPBE has no dispersion, so it binds large fragments too weakly, to the slab and to each other. A star marks what is adsorbed. Energies are electronic, with no zero-point energy unless they say so. PET-MAD ran with D3 dispersion. The slab is Rh64, with its lowest 32 atoms held, in a cell of 1.01 nm² by 22.5 Å, with a dipole correction. Its k-mesh is 2×2 shifted for structures and 3×3 shifted for energies, which are extrapolated from a Gaussian smearing of 0.2 eV. Each energy had a search for lower electronic states. rev-vdW-DF2's also tested for a magnet, and the other methods have spin only where it found one. In a bond or a structure the slab's atoms are marked (s) and the layer's (l), and z is from the slab's highest atom under the layer alone. Atoms count as bonded within 1.22 times the sum of their covalent radii plus 0.1 Å, and hollows of different stacking aren't told apart. Wavenumbers are with the slab held still, so by the reduced mass the stretch of a bond to one of its atoms is too low, by up to about half where that atom is much the lighter. The layer is held still too, so the stretch of a heavy atom's bond to one of its light atoms can be several times too low. The layer's copies are spectators, and whatever the equation names is added to them. Every structure has that same count, which stay whole on the slab but are arranged anew, and its energy is taken against the layer alone, as its own search arranged it, which needn't be the lowest way. What is added can squeeze the spectators into the rest of a small cell, which can cost more than on a wide face at this coverage. Only a metal atom that is added, bare or in a complex, may bond to spectators, and not if one of its ligands is their like. Any other bond to one counts as another species, and so as another step. Whether such a layer would form, or last at a process's temperature, isn't tested here.", "the_layer_alone_in_rev-vdW-DF2": {"copies_by_their_bonds": {"C to 3 Rh": 4}}, "known_errors": ["Against 9 binding energies of H, O and small molecules on Ru, Rh and Ir, derived from measurements, the mean absolute error was 0.33 eV (29% of the mean size) in rev-vdW-DF2, 0.49 (43%) in r²SCAN+rVV10, 0.33 (29%) in optB88-vdW and 0.29 (25%) in RPBE. In rev-vdW-DF2, all of them were too strong. RPBE's error is mostly that of NH₃ and two alkanes, which it binds too weakly or not at all. In rev-vdW-DF2, 7 differences between them of over 0.2 eV (0.61 on average) were 25% off, and 100% had the right sign. So rev-vdW-DF2 missed our pass mark (0.2 eV and 25%, with differences under 50% off and 85% right in sign). Trends between faces are barely tested. No measured case had a halogen, a precursor or a large ligand, or was on Mo or a compound.", "That check is of clean faces. Among spectators only two values were checked, water's binding among O on Ru and CO's barrier to burning among O on Rh (with 0.44 of a layer, against the measured 0.5), and the mean absolute error was 0.18 eV (20% of the mean size) in rev-vdW-DF2, 0.33 (37%) in r²SCAN+rVV10, 0.18 (21%) in optB88-vdW and 0.27 (30%) in RPBE. These are too few for a pass.", "A lower arrangement may exist. A fragment that is no step's reactant has seldom had such a start.", "Of 161 random states and tops on covered faces, a search twice as long from another seed found one lower by over 0.1 eV for 29 (18%), by 1.12 eV at most, and only a higher one for 25. It found one for 1 of the 2 that had none.", "In 14 random cases with no spin in the narrower cells, VASP's r²SCAN+rVV10 gave the saddles' heights over their two ends within 0.008 eV of this program's on average (1.0% of their mean size), and 0.04 eV at worst."], "search": "The learned potential PET-MAD relaxed 56 starts, and then 48 changes to the lowest. Some were set aside, as it bonded to a spectator (3 starts). Another learned potential relaxed the lowest again. DFT relaxed 4 of the proposed structures.", "reaction": "2 CH4(g) → CH2CH* + 2.5 H2(g)", "its_energy_eV": {"covered": {"rev-vdW-DF2": 1.81, "r²SCAN+rVV10": 1.95, "optB88-vdW": 1.85, "RPBE": 2.7, "range": "0.89 eV, 43% of their mean size (0.14 eV without RPBE)", "signs": "agree"}, "clean": {"rev-vdW-DF2": 1.54, "r²SCAN+rVV10": 1.58, "optB88-vdW": 1.63, "RPBE": 2.41}}, "rise_from_the_clean_face_eV": {"rev-vdW-DF2": 0.27, "r²SCAN+rVV10": 0.36, "optB88-vdW": 0.22, "RPBE": 0.29, "range": "0.14 eV, 49% of their mean size (0.14 eV without RPBE)", "signs": "agree"}, "in_rev-vdW-DF2": {"bonded": "C to 2 Rh; C to 1 Rh", "bonded_on_the_clean_face": "C to 3 Rh; H to 1 Rh; C to 1 Rh", "bonds_to_the_slab_Å": {"C1–Rh(s)": [2.06, 2.06], "C3–Rh(s)": [2.09]}, "own_bonds_Å": {"C1–H2": 1.1, "C1–C3": 1.46, "C3–H4": 1.1, "C3–H5": 1.1}, "bader_charge_e": -0.11, "bader_charges_e": {"C1": -0.2, "H2": 0.08, "C3": -0.1, "H4": 0.06, "H5": 0.06}, "work_function_eV": {"the_layer_alone": 5.79, "with_it": 5.36}, "wavenumbers_cm-1": "186 191 361 465 542 573 707 900 962 1049 1093 1366 2932 2956 2997", "to_the_nearest_spectators_Å": ["H5–C(l) 2.90", "H4–C(l) 2.90", "C1–C(l) 3.10"], "structure_Å": "C1 0.00 0.00 1.67; H2 0.01 0.79 2.43; C3 0.00 -1.41 2.01; H4 0.92 -1.80 2.49; H5 -0.91 -1.80 2.49; Rh(s) -1.30 0.36 0.12; Rh(s) 1.30 0.36 0.11; Rh(s) 0.01 -1.95 -0.01; C(l) -2.70 -3.52 0.98; C(l) 2.70 -3.52 0.99; C(l) -2.79 1.21 1.04"}, "run_times": ["a search for a fragment's layers with the learned potential PET-MAD (78 atoms): 1,250 s on 16 vCPUs (AMD EPYC).", "anneals by molecular dynamics, and relaxations with a learned potential, and not DFT (68 atoms): 136 s on one shared H100.", "relaxations with a learned potential, and not DFT, 2 runs (68 to 73 atoms): 1 s each on one shared H100.", "rev-vdW-DF2 relaxation of a slab in our DFT code, 8 runs (68 to 73 atoms): 26 to 96 s each on 16 vCPUs (AMD EPYC, Intel Xeon).", "rev-vdW-DF2 single point on a slab in our DFT code, with a search for lower electronic states, 3 runs (68 to 73 atoms): 28 to 521 s each on 16 vCPUs (AMD EPYC, Intel Xeon).", "a search for a fragment's poses with the learned potential PET-MAD (69 atoms): 89 s on 16 vCPUs (AMD EPYC).", "a search for a fragment's poses among spectators with the learned potential PET-MAD (73 atoms): 157 s on 16 vCPUs (AMD EPYC).", "r²SCAN+rVV10 single point on a slab in our DFT code, with a search for lower electronic states, 2 runs (68 to 73 atoms): 116 to 480 s each on 16 vCPUs (AMD EPYC, Intel Xeon).", "optB88-vdW single point on a slab in our DFT code, with a search for lower electronic states, 2 runs (68 to 73 atoms): 49 to 56 s each on 16 vCPUs (AMD EPYC).", "RPBE single point on a slab in our DFT code, with a search for lower electronic states, 2 runs (68 to 73 atoms): 29 to 52 s each on 16 vCPUs (AMD EPYC).", "rev-vdW-DF2 force constants of an adsorbate by finite differences in our DFT code (73 atoms): 370 s on 16 vCPUs (AMD EPYC)."]}